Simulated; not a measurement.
{"material": "amorphous Ge₂₈Sb₇Si₆Te₅₉", "nominal_atomic_percent": {"Ge": 28.0, "Sb": 7.0, "Si": 6.0, "Te": 59.0}, "how_its_cells_were_made": "A learned potential (a NEP) cooled 6 melts of about 100 atoms (starting temperature 1200 K) at 0.7 K/ps, under 0.3 GPa, and another, PET-MAD, annealed them. VASP, in r²SCAN+rVV10 without spin, then relaxed each glass's atoms and volume at 0 K. The melts were cooled under a load, which was chosen to bring six trial glasses near their measured densities. So fast a quench leaves more disorder than a real glass has, and the composition may really crystallise or unmix.", "cell": "Number 1 of 6. One cell's values scatter about the glass's.", "atoms_in_the_cell": {"Ge": 27, "Sb": 6, "Si": 6, "Te": 57}, "structure": {"method": "A learned potential's quench, last relaxed in r²SCAN+rVV10 by our DFT code.", "cubic_cell_side_angstrom": 14.688, "positions_angstrom": {"Ge": [[10.5, 0.0, 11.3], [10.88, 8.74, 1.75], [14.15, 3.97, 7.06], [12.97, 2.76, 3.63], [5.49, 3.79, 12.32], [11.59, 1.8, 14.59], [3.69, 13.99, 14.05], [2.2, 9.46, 11.32], [7.12, 6.38, 3.58], [8.02, 14.56, 5.59], [3.1, 7.84, 3.69], [1.57, 12.45, 13.38], [13.6, 1.0, 8.57], [6.86, 4.34, 7.28], [3.78, 11.18, 1.91], [1.37, 12.79, 9.0], [6.05, 9.98, 11.49], [3.57, 4.77, 4.3], [2.64, 2.33, 7.46], [6.53, 1.39, 12.53], [6.61, 2.05, 6.21], [11.42, 6.36, 13.52], [7.12, 2.49, 2.38], [0.36, 7.75, 13.94], [9.79, 4.69, 1.67], [13.56, 10.46, 6.99], [5.97, 13.95, 1.96]], "Sb": [[9.31, 4.98, 10.36], [6.72, 10.46, 4.53], [11.47, 12.48, 0.1], [1.92, 5.18, 10.22], [3.65, 6.32, 0.06], [13.96, 6.37, 10.36]], "Si": [[14.31, 14.37, 1.35], [8.8, 11.81, 12.27], [2.6, 10.64, 6.06], [10.74, 8.84, 5.33], [10.64, 11.1, 4.74], [7.09, 6.35, 10.53]], "Te": [[12.41, 8.86, 14.28], [10.06, 1.44, 6.49], [4.61, 1.29, 1.02], [8.81, 4.07, 4.04], [1.36, 0.31, 3.0], [2.11, 13.11, 6.52], [5.13, 4.77, 2.01], [3.0, 3.95, 13.31], [4.7, 12.83, 3.93], [4.16, 0.46, 11.72], [3.31, 11.61, 10.33], [2.61, 9.96, 13.88], [11.09, 11.28, 11.36], [5.74, 12.33, 14.61], [8.48, 3.09, 0.11], [1.37, 6.66, 1.8], [13.96, 5.29, 12.94], [12.31, 7.78, 3.65], [7.25, 8.59, 9.48], [1.87, 5.09, 7.25], [8.34, 8.12, 5.56], [8.92, 11.97, 6.36], [4.92, 9.92, 6.73], [0.92, 0.43, 10.15], [8.93, 7.11, 1.1], [5.43, 6.09, 5.87], [11.17, 2.55, 12.02], [5.87, 0.7, 8.39], [11.95, 14.35, 2.29], [9.56, 10.99, 2.42], [5.39, 4.66, 9.56], [14.32, 9.07, 11.24], [10.66, 7.35, 11.18], [4.08, 2.16, 5.12], [12.9, 3.45, 9.34], [12.35, 4.18, 1.34], [0.09, 11.96, 0.93], [12.84, 13.46, 12.42], [0.9, 3.05, 2.89], [13.0, 12.01, 4.86], [5.29, 8.88, 2.3], [14.24, 1.1, 13.94], [12.71, 4.97, 5.22], [6.61, 6.16, 13.02], [7.12, 12.3, 10.52], [8.04, 9.74, 13.42], [7.82, 1.62, 10.14], [3.52, 7.48, 10.32], [11.7, 8.72, 7.64], [8.38, 14.67, 2.81], [0.13, 1.55, 6.25], [9.12, 13.89, 13.78], [13.6, 11.96, 9.15], [11.45, 14.21, 8.1], [1.08, 9.1, 7.39], [9.27, 5.35, 7.58], [1.72, 10.19, 3.73]]}}, "density": {"method": "The volume that VASP's r²SCAN+rVV10 gave after the learned potential's quench.", "known_error": "It was about 4% under the measured density in 32 chalcogenide glasses and films.", "g_per_cm3": 5.31}, "thermal_conductivity": {"method": "Calculated by the harmonic theory of Allen and Feldman, in r²SCAN+rVV10 without spin, by our plane-wave PAW DFT code. That relaxed the cell's atoms again at its volume, to 0.003 eV/Å, and found its force constants by perturbation theory, at 300 eV and Γ. They were interpolated to 4×4×4 wavevectors. The long-ranged forces of the Born charges are left out in this cell, where the filled and empty levels at that k-point, which may be a defect's, lie within 0.5 eV, and the levels there are smeared by 0.05 eV. A mode's diffusivity sums its couplings to the others by the heat flux, and we gave that sum's delta function a Gaussian's standard deviation of 0.31 meV, which is four spacings of the lower half of the modes. The modes have Bose–Einstein statistics, and the structure is frozen at every temperature. Anharmonicity, the long free paths of sound waves, any electrons' heat and a film's interfaces are left out.", "known_error": "It usually reads low, and it failed its check on changes. For about 35 chalcogenide glasses and films at room temperature, it gave a median of about 0.75 of the measured value, and 0.6 to 1.15 for eight in ten. Most bulk selenides read about 0.7, as did Ge₂Sb₂Te₅, the best-measured film, while one laboratory's films and two Te-rich glasses mostly read high. It followed the changes among bulk Ge–Ga–Se glasses, but among like tellurides it did worse than assuming none. Other temperatures are unchecked, and many such glasses soften or crystallise below 600 K.", "at_300_k_w_per_m_k": 0.139, "along_x_y_and_z_at_300_k_w_per_m_k": [0.135, 0.143, 0.14], "by_temperature_w_per_m_k": {"100 K": 0.132, "150 K": 0.136, "200 K": 0.138, "250 K": 0.139, "300 K": 0.139, "400 K": 0.14, "500 K": 0.14, "600 K": 0.14}}, "run_times": ["r²SCAN+rVV10 relaxation, perturbation theory and Allen–Feldman sums in our DFT code (96 atoms): 1,297 s on 16 vCPUs (AMD EPYC)."]}